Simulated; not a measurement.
{"formula": "Y2Rh2O7", "space_group": "Fd-3m", "property": "orbital make-up of the electronic states", "method": {"name": "r²SCAN, with Löwdin's projections of the states", "program": "our DFT code", "known_error": "In our tests on 61 crystals, our DFT code and VASP agreed within 0.05 eV on a centre and 1 point on a share nine times in ten, but another choice of orbitals often changes a share by 10 to 60% of itself, and typically moves a centre by 0.1 eV, or by 0.3 for an early metal's d and 0.7 for a metal's p."}, "notes": ["Our DFT code projects the states on free atoms' orbitals, made orthogonal by Löwdin's method, and our own script averages over energy, so counts and shares are approximate.", "A shell's centre is the mean energy of the middle 80% of its filled states, over all its element's atoms, and its marks are the means around their 10% and 90% points. Its count includes its share of the bonds, so a formally empty shell has one too.", "What a shell has below the lowest energy that is counted, as in the 2s bands of N, O and F, is left out, so its count can be short.", "Energies are from the Fermi level, and states are counted down to −12 eV. A shell may have gaps between its marks, so its centre is a mean and needn't be a level. Weight in a distant band can pull a mark far out, and the centre too.", "Densities of states are of both spins, and are converged to about 5%, except beside narrow peaks and in dips. Those at the Fermi level are averaged over about 0.1 eV, so beside a steep edge they take in its tail.", "The rest of the states lies in shells that aren't named, such as most elements' outer s, or in no orbital, as between the atoms. Most metals' empty p shells aren't projected on, so their neighbours' counts and shares take in part of that weight.", "The d shell of Y is wide enough to take in part of the neighbours' states, so its weight in the filled states and at the Fermi level can be too high.", "The remaining notes are on the crystal's structure and ground state.", "Without a U, r²SCAN can turn an insulating oxide or halide with moments into a metal.", "r²SCAN can give a metal moments that are too large, or that the real one lacks, and can choose the wrong order."], "caution": "The crystal's structure or ground state is in some doubt; see the notes after the results.", "structure": {"origin_choice": 2, "cell": {"a": 10.116}, "sites": [["Y", "16c", 0, 0, 0], ["Rh", "16d", 0.5, 0.5, 0.5], ["O", "8a", 0.125, 0.125, 0.125], ["O", "48f", 0.4145, 0.125, 0.125]], "relaxed_in": "r²SCAN", "starting_structure": "a calculated one from the Alexandria database"}, "values": {"filled_shells": {"Y 4d": {"electrons_per_atom": 1.1, "centre_eV": -4.02, "lower_mark_eV": -6.0, "upper_mark_eV": -1.7}, "Rh 4d": {"electrons_per_atom": 6.9, "centre_eV": -3.14, "lower_mark_eV": -6.5, "upper_mark_eV": -0.4}, "O 2p": {"electrons_per_atom": 4.9, "centre_eV": -3.63, "lower_mark_eV": -6.2, "upper_mark_eV": -1.3}}, "states_at_the_fermi_level_per_eV_per_atom": 0.26, "mean_states_per_eV_per_atom_in_ranges_from_the_fermi_level": {"−1.5 to 0 eV": 0.59, "−0.3 to 0 eV": 0.32, "0 to 0.3 eV": 0.17, "0 to 1.5 eV": 0.12}, "shares_at_the_fermi_level_percent": {"Rh 4d": 61, "O 2p": 34, "Y 4d": 3, "the rest": 2}, "states_at_the_fermi_level_per_eV_per_atom_of_its_element": {"Y 4d": 0.038, "Rh 4d": 0.86, "O 2p": 0.14}}, "ground_state": {"method": "r²SCAN", "program": "our DFT code", "energy_above_hull_meV_per_atom": 0, "magnetic_order": "ferromagnetic"}, "notes_on_the_results": {"notes": ["Within 1.5 eV of the Fermi level the density of states, per eV and atom and averaged over about 0.1 eV, is highest (1.01) at −0.50 eV. It stays above half of that from −1.13 to −0.28 eV. Within 1.5 eV of the Fermi level it is lowest (0.000) at +1.25 eV.", "The remaining notes are on the crystal's structure and ground state.", "The Rh ions lie on a symmetry axis and, by a rough count from the net moment, may have their d level partly filled, and no run started from a Jahn–Teller distortion that alternates from ion to ion. So r²SCAN could have missed a gap that needs such a distortion, or an order of the orbitals or charges.", "The ground state leaves out spin–orbit coupling, which is strong on Rh, and can change or remove the moments, and with them the order and any gap."]}, "run_times": {"this_property": ["Our DFT code, r²SCAN single point with density of states (22 atoms, 6×6×6 k-mesh, 11×11×11 k-mesh for the density of states, spin-polarised): 26 s on 16 vCPUs (AMD EPYC)."]}}